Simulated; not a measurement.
{"formula": "Co4Ni8Pt", "space_group": "C2/m", "property": "electric field gradients and quadrupole couplings", "method": {"name": "r²SCAN", "program": "our DFT code", "known_error": "These runs use our DFT code's usual PAW data, as the ground state did."}, "notes": ["The gradients are for atoms at rest. Vzz is the tensor's principal value of largest size. A coupling is the size of eQVzz/h, for the isotope's tabulated quadrupole moment Q (Stone, IAEA, INDC(NDS)-0833, 2021). A site's number counts its element's sites in the structure's order.", "Spin–orbit coupling is left out, which can move the gradients at and beside Pt. In our tests it moved some heavy elements' by next to nothing, and Bi's in Bi₂Se₃ by over half.", "We haven't compared a gradient at Pt with measurement, so the known error doesn't cover it.", "The gradients are those of the magnetic state, whose order, uneven filling of the orbitals or slight distortion can give a site a gradient or an asymmetry that the structure's symmetry forbids. Where it makes a site's atoms differ, the largest is given. An NQR line leaves out the hyperfine field of that order, which would split it.", "The remaining notes are on the crystal's structure and ground state.", "r²SCAN puts the magnetic metals Cr, Fe and Co too low in energy beside many of their compounds, so one that has been made can seem unstable, most of all where that element is among its competing phases.", "r²SCAN can give a metal moments that are too large, or that the real one lacks, and can choose the wrong order."], "caution": "Some of these results are doubtful; see the notes after them.", "values": {"sites": {"Co1": {"Vzz_1e21_V_per_m2": 2.58, "asymmetry": 0.11, "isotope": "59Co", "quadrupole_coupling_size_MHz": 26.2, "highest_NQR_line_MHz": 5.61}, "Co2": {"Vzz_1e21_V_per_m2": 4.14, "asymmetry": 0.91, "isotope": "59Co", "quadrupole_coupling_size_MHz": 42.1, "highest_NQR_line_MHz": 8.21}, "Ni1": {"Vzz_1e21_V_per_m2": -1.67, "asymmetry": 0.31, "isotope": "61Ni", "quadrupole_coupling_size_MHz": 6.54, "highest_NQR_line_MHz": 3.32}, "Ni2": {"Vzz_1e21_V_per_m2": 1.19, "asymmetry": 0.97, "isotope": "61Ni", "quadrupole_coupling_size_MHz": 4.65, "highest_NQR_line_MHz": 2.66}, "Ni3": {"Vzz_1e21_V_per_m2": -2.11, "asymmetry": 0.32, "isotope": "61Ni", "quadrupole_coupling_size_MHz": 8.26, "highest_NQR_line_MHz": 4.2}, "Ni4": {"Vzz_1e21_V_per_m2": -0.96, "asymmetry": 0.36, "isotope": "61Ni", "quadrupole_coupling_size_MHz": 3.76, "highest_NQR_line_MHz": 1.92}, "Pt": {"Vzz_1e21_V_per_m2": 3.52, "asymmetry": 0.34, "Vzz_axis": "along b"}}}, "structure": {"cell": {"a": 7.892, "b": 3.502, "c": 10.391, "beta": 93.87}, "sites": [["Co", "4i", 0.1549, 0, 0.5368], ["Co", "4i", 0.3821, 0, 0.8376], ["Ni", "4i", 0.0791, 0, 0.7621], ["Ni", "4i", 0.2301, 0, 0.3133], ["Ni", "4i", 0.3056, 0, 0.0862], ["Ni", "4i", 0.4614, 0, 0.6136], ["Pt", "2a", 0, 0, 0]], "relaxed_in": "r²SCAN", "starting_structure": "a calculated one from the Alexandria database"}, "ground_state": {"method": "r²SCAN", "program": "our DFT code", "energy_above_hull_meV_per_atom": 34, "magnetic_order": "ferromagnetic"}, "notes_on_the_results": {"notes": ["By Löwdin's projections in our DFT code, Pt's d orbitals hold 9.06 electrons, and dxy + dx²−y² − (dxz + dyz)/2 − dz² is −0.02, with z along the axis of Vzz. These counts move charge from anions to cations, so they compare only between sites with like neighbours, and to about 0.03 electron. A positive imbalance makes Vzz more positive, but uneven p orbitals, which aren't counted, often outweigh it.", "The gradient at Pt is what is left of large parts that cancel.", "The gradient at Ni1, Ni2, Ni3 and Ni4 is less sure than the known error says. In our repeats of gradients over 0.3 × 10²¹ V/m² that passed our other checks, our DFT code's and VASP's sizes differed by over a quarter at 17 of 48 sites of Ni, against 4% of the sites of most other elements.", "At Co1, Co2, Ni1, Ni2, Ni3 and Ni4, a coarser mesh of k-points may change the gradient by up to a quarter, or by 0.04 × 10²¹ V/m² where it is small.", "Where the asymmetry is near 1, Vzz's sign and axis say little."]}, "run_times": {"this_property": ["Our DFT code, r²SCAN single point with electric field gradients (13 atoms, 1,296 k-points, spin-polarised): 3.8 min on 16 vCPUs (Intel Xeon).", "Our DFT code, r²SCAN single point with electric field gradients on a coarser k-mesh as a check (13 atoms, 768 k-points, spin-polarised): 94 s on 16 vCPUs (Intel Xeon).", "Our DFT code, r²SCAN single point (13 atoms, 784 k-points, spin-polarised): 5.0 min on 16 vCPUs (Intel Xeon).", "Together these used 2.8 vCPU-hours."]}}